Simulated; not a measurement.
{"material": "P4/mmm TiAl(001) on Pnma PtSi(011)", "family": "joints between two conductors", "design": {"substrate": "PtSi", "film": "TiAl", "fit": 1}, "method": "One abrupt interface between two stoichiometric slabs in vacuum, at 0 K, with the film strained to the substrate. Indices are on the axes of each space group's standard setting. Each crystal was relaxed beforehand in r²SCAN+rVV10 in VASP. The learned potential PET-MAD ranked its faces and endings, and with D3 chose the arrangement, and but for magnetic metals and some other magnets set the film's thinning and inner displacements and each slab's far face, which DFT holds as they are. r²SCAN+rVV10 in our DFT code (PAW, 480 eV, dipole correction) relaxed up to 6 Å on each side of the interface, and the same atoms of each slab alone, for up to three pairs of endings. The values are those of the pair with the highest work of separation less the cost of its two cuts, which is the potential's less what the bare slabs gain in DFT.", "check_against_measurements": {"summary": "The works were compared with published values for 30 pairs. The 6 pairs of solid elements, whose values rest on estimated surface energies, were 0.27 J/m² off (root mean square), but the 24 of a metal on a carbide, nitride or boride, mostly measured as liquid drops and then raised by 28% (the median by which the solid metals' calculated surface energies exceed their liquids' measured surface tensions), were 1.3 J/m² too high on average, and their differences hardly beat predicting none (1.15 against 1.26 J/m²). The work functions of 41 faces, nearly all of elements, were 0.31 eV off, and 0.11 eV too low on average. Works between other compounds, and the distance, are unchecked. About a fifth of the library was added after this comparison: most of its magnets, ordered alloys and semimetals, every crystal of over 24 atoms, and those with Pr, Nd or a noble gas.", "properties": {"work of separation": {"bar": "missed, with an error in a change of 1.18 J/m², against a bar of 0.45 and 1.44 for predicting no change", "least_change_taken_as_resolved": "1.45 J/m²"}, "contact potential": {"bar": "missed, with an error in a change of 0.41 eV, against a bar of 0.30 and 0.82 for predicting no change", "least_change_taken_as_resolved": "0.45 eV"}}}, "warnings": ["Nothing tests how far the two crystals would react in time, or whether this interface could be grown. Other faces, endings or oxygen contents can give very different values."], "substrate": {"formula": "PtSi", "space_group": "Pnma", "lattice_lengths_A": [5.611, 3.606, 5.932], "face": "(011)", "cells_in_the_ending": 1, "outer_planes_before_relaxing": "Si₂, Pt₂ at 0.9 Å, Pt₂ at 1.2 Å, Si₂ at 2.1 Å", "on_the_relaxed_bare_face": "each element's outermost atom lies at a depth of 0.0 Å for Si and 1.0 Å for Pt", "bare_work_function_eV": 5.02}, "film": {"formula": "TiAl", "space_group": "P4/mmm", "lattice_lengths_A": [2.806, 2.806, 4.061], "face": "(001)", "cells_in_the_ending": 1, "outer_planes_before_relaxing": "Ti, Al at 2.0 Å", "on_the_relaxed_bare_face": "each element's outermost atom lies at a depth of 0.0 Å for Ti and 1.9 Å for Al", "note": "The lattice lengths are the unstrained crystal's, and the bare levels the strained film's.", "bare_work_function_eV": 4.72}, "fit": "10 cells of TiAl(001) on 2 of PtSi(011), with [100] along [100], in 77.9 Å² and 124 atoms; the film is strained by +0.0% and −1.1% in the plane and +0.8% along its normal", "values": {"work_of_separation_J_per_m2": 3.81, "shortest_distance_across_A": 2.39, "contact_potential_eV": -0.3}, "standard_errors": {}, "definitions": {"work_of_separation_J_per_m2": "The energy to part the interface into two relaxed slabs, with the film still strained.", "shortest_distance_across_A": "The shortest distance between an atom of the substrate and one of the film.", "contact_potential_eV": "The film's work function less the substrate's, on the bare faces that join."}, "search": ["the learned potential PET-MAD, with D3's dispersion, relaxed 32 placings of 2 pairs of endings, and has a work of separation of 3.97 J/m² for this one", "PtSi ends, before relaxing and in one cell of its face, in Si₂, Pt₂ at 0.9 Å, Pt₂ at 1.2 Å, Si₂ at 2.1 Å", "TiAl ends, before relaxing and in one cell of its face, in Ti, Al at 2.0 Å"], "other_endings": ["in the same DFT with TiAl ending in Al, Ti at 2.0 Å, which ranks 1.24 J/m² behind: contact potential −0.86 eV and work of separation 2.59 J/m², with a bare work function of 4.16 eV for TiAl and Al–Si nearest across (its joined cell's furthest atom, of Pt, moved 0.48 Å)"], "bonding": "shortest distance across 2.39 Å (Ti–Si, the film's atom first); contacts within 1.17 times their covalent radii and 0.7 Å of both atoms' shortest: Ti–Si 14.1 per nm² at 2.39–3.08 Å, Ti–Pt 21.8 per nm² at 2.71–3.45 Å", "structure": {"cell_A": [[5.611, 0.0, 0.0], [0.0, 13.884, 0.0], [0.0, 0.0, 35.84]], "symbols": "Si Si Pt Pt Pt Pt Si Si Si Si Pt Pt Pt Pt Si Si Si Si Pt Pt Pt Pt Si Si Si Si Pt Pt Pt Pt Si Si Si Si Pt Pt Pt Pt Si Si Si Si Pt Pt Pt Pt Si Si Si Si Pt Pt Pt Pt Si Si Si Si Pt Pt Pt Pt Si Si Al Ti Al Ti Al Ti Al Ti Al Ti Al Ti Al Ti Al Ti Al Ti Al Ti Al Ti Al Ti Al Ti Al Ti Al Ti Al Ti Al Ti Al Ti Al Ti Al Ti Al Ti Al Ti Al Ti Al Ti Al Ti Al Ti Al Ti Al Ti Al Ti Al Ti", "substrate_atoms": 64, "positions_from_the_learned_potential_A": [[4.64, 3.05, 6.56], [3.78, 6.52, 6.57], [2.8, 1.65, 7.38], [5.61, 5.12, 7.38], [2.85, 4.51, 7.61], [5.57, 1.03, 7.62], [1.01, 3.09, 8.34], [1.79, 6.56, 8.35], [4.58, 4.79, 9.5], [3.84, 1.32, 9.49], [2.81, 3.37, 10.36], [5.61, 6.84, 10.37], [2.78, 6.26, 10.63], [0.02, 2.78, 10.63], [0.99, 4.84, 11.5], [1.81, 1.37, 11.5], [4.6, 6.57, 12.56], [3.8, 3.11, 12.57], [2.79, 5.18, 13.37], [5.58, 1.79, 13.5], [2.79, 1.08, 13.67], [5.59, 4.63, 13.76], [0.99, 6.65, 14.65], [1.8, 3.19, 14.52], [4.65, 1.57, 15.73], [3.95, 4.91, 15.69], [2.9, 0.13, 16.58], [5.52, 3.59, 17.23], [2.8, 2.93, 16.67], [5.55, 6.4, 17.0], [0.89, 1.39, 17.37], [1.92, 5.02, 17.38], [4.64, 9.99, 6.56], [3.78, 13.47, 6.57], [2.8, 8.59, 7.38], [5.61, 12.06, 7.38], [2.85, 11.45, 7.61], [5.57, 7.98, 7.62], [1.01, 10.03, 8.34], [1.79, 13.5, 8.35], [4.58, 11.73, 9.5], [3.84, 8.26, 9.49], [2.81, 10.31, 10.36], [5.61, 13.78, 10.37], [2.78, 13.2, 10.63], [0.02, 9.73, 10.63], [0.99, 11.78, 11.5], [1.81, 8.31, 11.5], [4.63, 13.56, 12.57], [3.81, 10.04, 12.56], [2.85, 12.13, 13.39], [5.58, 8.63, 13.4], [2.77, 8.03, 13.68], [0.03, 11.5, 13.65], [1.0, 13.6, 14.46], [1.83, 10.13, 14.51], [4.62, 8.38, 15.63], [3.79, 11.9, 15.61], [2.79, 7.01, 16.41], [0.03, 10.52, 16.35], [2.89, 9.8, 16.72], [0.01, 13.22, 16.61], [0.86, 8.6, 17.35], [1.99, 11.93, 17.37], [5.5, 11.93, 29.28], [4.1, 13.31, 27.34], [5.5, 11.93, 25.29], [4.11, 13.29, 23.25], [5.51, 11.93, 21.14], [4.1, 13.34, 19.13], [5.5, 9.15, 29.28], [4.1, 10.54, 27.34], [5.5, 9.15, 25.29], [4.11, 10.55, 23.24], [5.5, 9.15, 21.19], [4.12, 10.59, 19.09], [5.5, 6.37, 29.28], [4.1, 7.76, 27.34], [5.5, 6.37, 25.29], [4.09, 7.8, 23.29], [5.37, 6.42, 21.32], [4.19, 7.81, 19.1], [5.5, 3.6, 29.28], [4.1, 4.98, 27.34], [5.5, 3.6, 25.29], [4.08, 5.0, 23.33], [5.38, 3.57, 21.37], [3.86, 5.0, 19.08], [5.5, 0.82, 29.28], [4.1, 2.21, 27.34], [5.5, 0.82, 25.29], [4.1, 2.18, 23.3], [5.5, 0.81, 21.24], [4.2, 2.22, 19.22], [2.69, 11.93, 29.28], [1.29, 13.31, 27.34], [2.7, 11.93, 25.29], [1.31, 13.3, 23.23], [2.72, 11.92, 21.16], [1.31, 13.45, 19.24], [2.69, 9.15, 29.28], [1.29, 10.54, 27.34], [2.7, 9.15, 25.29], [1.31, 10.54, 23.22], [2.76, 9.14, 21.18], [1.3, 10.4, 19.21], [2.69, 6.37, 29.28], [1.29, 7.76, 27.34], [2.7, 6.37, 25.29], [1.29, 7.78, 23.25], [2.75, 6.36, 21.29], [1.39, 7.53, 19.4], [2.69, 3.6, 29.28], [1.29, 4.98, 27.34], [2.7, 3.6, 25.29], [1.27, 4.99, 23.26], [2.76, 3.63, 21.32], [1.04, 4.96, 19.61], [2.69, 0.82, 29.28], [1.29, 2.21, 27.34], [2.7, 0.82, 25.29], [1.3, 2.19, 23.26], [2.76, 0.82, 21.23], [1.39, 2.39, 19.48]], "relaxed_positions_A": [[4.64, 3.05, 6.56], [3.78, 6.52, 6.57], [2.8, 1.65, 7.38], [5.61, 5.12, 7.38], [2.85, 4.51, 7.61], [5.57, 1.03, 7.62], [1.01, 3.09, 8.34], [1.79, 6.56, 8.35], [4.58, 4.79, 9.5], [3.84, 1.32, 9.49], [2.81, 3.37, 10.36], [5.61, 6.84, 10.37], [2.78, 6.26, 10.63], [0.02, 2.78, 10.63], [0.99, 4.84, 11.5], [1.81, 1.37, 11.5], [4.59, 6.59, 12.56], [3.8, 3.15, 12.59], [2.78, 5.2, 13.41], [5.57, 1.79, 13.54], [2.78, 1.11, 13.66], [5.58, 4.65, 13.72], [1.0, 6.64, 14.68], [1.79, 3.21, 14.54], [4.66, 1.61, 15.8], [4.03, 4.91, 15.73], [2.9, 0.14, 16.57], [5.51, 3.6, 17.4], [2.78, 2.98, 16.69], [5.53, 6.43, 17.06], [0.92, 1.41, 17.4], [1.92, 5.07, 17.42], [4.64, 9.99, 6.56], [3.78, 13.47, 6.57], [2.8, 8.59, 7.38], [5.61, 12.06, 7.38], [2.85, 11.45, 7.61], [5.57, 7.98, 7.62], [1.01, 10.03, 8.34], [1.79, 13.5, 8.35], [4.58, 11.73, 9.5], [3.84, 8.26, 9.49], [2.81, 10.31, 10.36], [5.61, 13.78, 10.37], [2.78, 13.2, 10.63], [0.02, 9.73, 10.63], [0.99, 11.78, 11.5], [1.81, 8.31, 11.5], [4.61, 13.59, 12.58], [3.83, 10.06, 12.55], [2.84, 12.14, 13.4], [5.57, 8.63, 13.45], [2.77, 8.06, 13.66], [0.02, 11.54, 13.67], [1.02, 13.61, 14.5], [1.81, 10.13, 14.53], [4.61, 8.37, 15.68], [3.8, 11.91, 15.64], [2.78, 7.02, 16.4], [0.01, 10.51, 16.37], [2.87, 9.82, 16.77], [0.03, 13.22, 16.67], [0.87, 8.61, 17.4], [1.98, 11.95, 17.43], [5.51, 11.91, 29.36], [4.11, 13.3, 27.43], [5.52, 11.91, 25.38], [4.12, 13.27, 23.33], [5.5, 11.91, 21.21], [4.08, 13.34, 19.18], [5.51, 9.14, 29.36], [4.11, 10.53, 27.43], [5.52, 9.14, 25.38], [4.12, 10.53, 23.33], [5.52, 9.14, 21.26], [4.13, 10.58, 19.16], [5.51, 6.36, 29.36], [4.11, 7.75, 27.43], [5.52, 6.36, 25.38], [4.12, 7.79, 23.36], [5.42, 6.41, 21.39], [4.24, 7.78, 19.18], [5.51, 3.58, 29.36], [4.11, 4.97, 27.43], [5.52, 3.58, 25.38], [4.1, 4.99, 23.4], [5.41, 3.56, 21.45], [3.9, 4.98, 19.21], [5.51, 0.81, 29.36], [4.11, 2.2, 27.43], [5.52, 0.81, 25.38], [4.11, 2.17, 23.37], [5.49, 0.79, 21.32], [4.21, 2.22, 19.33], [2.71, 11.91, 29.36], [1.31, 13.3, 27.43], [2.71, 11.91, 25.38], [1.31, 13.28, 23.32], [2.72, 11.91, 21.23], [1.27, 13.45, 19.31], [2.71, 9.14, 29.36], [1.31, 10.53, 27.43], [2.71, 9.14, 25.38], [1.32, 10.53, 23.31], [2.78, 9.13, 21.25], [1.31, 10.39, 19.27], [2.71, 6.36, 29.36], [1.31, 7.75, 27.43], [2.71, 6.36, 25.38], [1.32, 7.77, 23.33], [2.77, 6.36, 21.38], [1.45, 7.52, 19.45], [2.71, 3.58, 29.36], [1.31, 4.97, 27.43], [2.71, 3.58, 25.38], [1.29, 4.98, 23.35], [2.77, 3.61, 21.42], [1.09, 4.92, 19.69], [2.71, 0.81, 29.36], [1.31, 2.2, 27.43], [2.71, 0.81, 25.38], [1.31, 2.17, 23.35], [2.77, 0.79, 21.31], [1.4, 2.33, 19.59]], "largest_force_eV_per_A": 0.051}, "run_times": ["structure search with the learned potential PET-MAD and D3 (124 atoms): 139 s on 16 vCPUs (Intel Xeon).", "r²SCAN+rVV10 relaxation of a slab in our DFT code, 5 runs (60 to 124 atoms): 22 to 709 s each on 16 vCPUs (AMD EPYC, Intel Xeon).", "r²SCAN+rVV10 single point of a slab in our DFT code, 5 runs (60 to 124 atoms): 21 to 130 s each on 16 vCPUs (AMD EPYC, Intel Xeon)."]}